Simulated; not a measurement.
{"material": "amorphous SiO₂/largely crystalline HfO₂ with an oxide layer of 75% Ca and 25% Sr", "family": "dipole layers between amorphous silica and largely crystalline hafnia", "design": {"dopant": "Sr", "codopant": "Ca", "share": 75}, "added_cations_1e14_per_cm2": {"Ca": 5.44, "Sr": 1.81}, "method": "Learned potentials made this structure. NEP89 quenched the two films, and PET-MAD relaxed them, and then, with every mass set to 25 u, melted the middle of the stack at 5000 K, held it at 3200 K for 4.5 ps, cooled it to 1400 K in 9 ps and then to 100 K, and relaxed it. r²SCAN at 500 eV (PAW, Γ point, dipole correction) then relaxed it for up to 12 steps, towards 0.12 eV/Å. Atoms tagged 0 stayed where the potentials put them, and those tagged 2 moved as one body. The undoped stacks' and crystalline oxides' values were calculated beforehand in the DFT code, with the same PAW files. A threshold shift is the vacuum step of a blank, which is the same stack with a layer of HfO₂, less this stack's.", "check_against_measurements": "This method missed its check: for six elements, differences between mean shifts were 0.32 V off, where 0.25 was allowed and predicting no change gives 0.44. That supports a large change's direction, and not its size. The other quantities are unchecked. No measured shift was compared for Ca. Measured with Sr alone, in other stacks: the most negative of five caps of unknown dose (Kirsch et al., Applied Physics Letters, 2008), whose shifts were 0.25 to 0.6 V in size (Sivasubramani et al., VLSI Symposium 2007).", "limits": "There is no silicon channel, gate metal or fixed charge, and the layer was put at the interface by hand. The potentials have no explicit long-range electrostatics. PET-MAD's energies favour large dipoles more than r²SCAN's do, so it probably exaggerates differences between layers. The slab's free faces can set its gap. The melt's height is fixed by an assumed volume for each oxide, which the added thickness mostly repeats.", "note": "This is one small glass. Its step scatters from glass to glass by 0.6 to 1.2 V, depending on the layer, so only the mean of many is a prediction. A state's shares are as the DFT code divides it among the atoms, and another division would give other shares.", "zero_of_the_shifts": "The blank only adds HfO₂ to HfO₂, which should shift nothing, yet its vacuum step lies 0.26 ± 0.05 V from that of the stack with no layer, for an unknown cause. So the zero of these shifts is unsure by about that much, and those from the blank were mostly more negative than the measured ones.", "threshold_shift_of_all_cells_V": {"mean": -0.994, "standard_error": 0.088, "cells": 128, "mean_from_the_stack_with_no_layer": -0.729}, "r2SCAN": {"vacuum_step_hafnia_less_silica_eV": -0.979, "slab_gap_eV": 4.035, "highest_filled_state_shares": {"Si": 0.0, "O": 0.95, "Hf": 0.04, "Ca": 0.0, "Sr": 0.0}, "lowest_empty_state_shares": {"Si": 0.01, "O": 0.58, "Hf": 0.3, "Ca": 0.08, "Sr": 0.04}, "threshold_shift_V": -0.816, "largest_force_left_eV_per_angstrom": 0.057, "dopants": {"Ca": {"effective_coordination_number": 4.85, "oxygen_bond_angstrom": 2.352, "share_of_its_oxygens_on_Si": 0.33, "share_of_its_oxygens_on_Hf": 0.7}, "Sr": {"effective_coordination_number": 5.94, "oxygen_bond_angstrom": 2.575, "share_of_its_oxygens_on_Si": 0.29, "share_of_its_oxygens_on_Hf": 0.71}}, "Si_O_Si_bridges": 45, "oxygens_on_one_Si": 6, "O_O_bonds": 0}, "structure_from_the_learned_potentials": {"cell_angstrom": [10.5, 10.5, 29.0], "elements": "Si O O Si O O Si O O O O O O O O O O O Si Si O Si O O O O Si Si O O Si O O Si Si O Si O Si Si O O O O Si Si O O O O O O O Si Si O O O Si Si Si O O Si O O O Si O O O Si O O O O Hf O O O O Hf O O O O Hf O O O O O O Hf O Hf O O Hf O O O O Hf Hf Hf Hf Hf O Hf Hf Hf Hf O Hf Hf Hf O Hf O O O O Hf O Hf O O O O O O O O O O Hf O O Hf O Hf O O Ca O O Ca Ca O Sr Ca O Ca Sr Ca O O O O", "tags": "0010011010001101100100001001101110110010011110000110110111001001011101011112112111121122221212222122122211212111212211221112211122121222112221121111111111111111", "positions_angstrom": [[9.808, 4.388, 6.169], [6.827, 3.411, 7.963], [9.741, 6.234, 12.252], [0.954, 9.727, 6.616], [6.502, 7.398, 5.62], [5.04, 6.956, 9.955], [2.942, 4.459, 9.264], [2.878, 5.903, 8.525], [8.638, 7.379, 9.962], [0.759, 0.532, 5.631], [5.803, 4.938, 6.172], [9.678, 7.114, 7.624], [4.785, 5.558, 12.106], [4.224, 1.003, 11.69], [9.866, 4.404, 7.784], [2.942, 8.272, 9.403], [9.429, 1.462, 12.062], [4.779, 7.23, 7.457], [6.358, 0.833, 6.604], [8.584, 0.182, 11.353], [8.28, 4.0, 5.775], [10.03, 7.358, 6.061], [0.396, 3.266, 5.676], [7.738, 0.859, 7.503], [6.357, 4.748, 10.204], [0.888, 8.255, 5.935], [6.811, 3.658, 6.366], [9.966, 6.815, 10.745], [2.31, 9.757, 11.412], [4.859, 0.7, 7.32], [0.114, 4.175, 9.151], [2.676, 7.1, 11.841], [5.961, 2.684, 12.741], [3.263, 0.778, 7.755], [5.855, 3.54, 9.252], [2.796, 4.622, 10.874], [3.914, 7.117, 8.801], [10.159, 9.804, 7.638], [5.745, 1.635, 11.582], [6.037, 6.415, 6.816], [4.265, 3.652, 8.782], [8.293, 4.262, 13.477], [5.949, 2.157, 10.06], [1.612, 3.688, 8.829], [3.171, 5.565, 12.162], [0.844, 1.93, 6.481], [7.196, 6.24, 7.974], [6.655, 10.052, 5.623], [10.175, 5.834, 5.494], [1.577, 1.739, 11.409], [0.088, 5.561, 9.951], [2.39, 1.992, 7.044], [0.55, 8.01, 10.692], [2.813, 0.73, 10.943], [7.415, 8.677, 6.018], [8.987, 9.478, 12.32], [9.99, 3.025, 10.108], [3.078, 0.885, 9.359], [9.21, 0.554, 8.15], [8.287, 7.394, 8.392], [0.103, 2.434, 11.468], [6.299, 2.237, 5.76], [8.869, 8.301, 5.373], [2.143, 8.251, 10.831], [10.222, 1.77, 7.681], [6.906, 6.815, 11.988], [6.979, 0.484, 11.669], [5.898, 6.09, 11.027], [7.6, 8.695, 7.66], [8.973, 0.285, 9.762], [2.43, 9.941, 7.284], [9.709, 4.874, 13.164], [9.638, 10.497, 20.031], [2.346, 9.614, 17.446], [6.069, 10.162, 19.881], [6.244, 9.019, 23.616], [4.699, 5.899, 19.01], [2.826, 2.838, 16.232], [2.746, 9.022, 23.618], [8.557, 1.725, 15.933], [8.111, 7.709, 18.859], [0.798, 9.999, 18.929], [6.646, 9.364, 17.325], [4.491, 6.616, 21.613], [6.327, 6.057, 17.749], [4.212, 7.829, 18.621], [4.489, 2.619, 23.189], [9.742, 6.58, 23.574], [0.992, 9.341, 21.804], [2.742, 3.767, 23.627], [5.983, 2.768, 15.864], [6.24, 1.326, 23.56], [6.104, 7.209, 15.081], [2.743, 10.456, 22.084], [0.985, 1.371, 21.604], [6.244, 10.457, 22.087], [4.488, 1.366, 21.604], [8.497, 3.52, 18.532], [9.744, 10.46, 22.09], [9.744, 9.024, 23.622], [9.856, 5.389, 19.922], [4.494, 9.339, 21.798], [7.993, 1.37, 21.608], [4.494, 7.873, 23.194], [9.281, 1.82, 17.684], [8.079, 5.567, 18.858], [0.99, 2.618, 23.194], [1.029, 6.255, 19.382], [6.237, 3.767, 23.617], [10.332, 6.644, 15.84], [7.97, 9.641, 19.064], [7.26, 7.523, 16.582], [7.995, 7.873, 23.195], [6.346, 5.076, 19.995], [6.241, 5.207, 22.093], [2.741, 5.208, 22.1], [4.364, 9.804, 18.786], [6.797, 0.042, 14.65], [0.993, 7.875, 23.199], [9.741, 1.328, 23.565], [9.646, 10.142, 17.656], [1.094, 6.162, 17.383], [4.477, 0.668, 17.192], [9.743, 5.21, 22.101], [7.996, 6.619, 21.612], [2.281, 0.92, 16.536], [0.972, 1.557, 17.997], [0.803, 8.139, 19.292], [7.993, 4.093, 21.807], [7.997, 9.342, 21.802], [2.763, 5.273, 19.875], [2.743, 6.58, 23.57], [0.207, 3.662, 12.539], [2.738, 1.325, 23.555], [0.992, 4.094, 21.812], [6.246, 6.577, 23.565], [6.54, 0.796, 16.366], [2.785, 0.041, 19.851], [4.488, 4.09, 21.802], [7.991, 2.621, 23.194], [9.74, 3.77, 23.626], [4.51, 3.511, 16.938], [7.512, 1.106, 18.296], [0.989, 6.621, 21.616], [10.381, 9.583, 14.356], [3.941, 5.396, 17.18], [0.033, 5.135, 14.552], [7.802, 2.051, 13.786], [6.759, 2.644, 19.83], [2.832, 4.987, 13.592], [2.563, 2.621, 19.886], [2.892, 7.418, 16.51], [1.27, 0.886, 14.926], [1.655, 3.356, 14.35], [6.074, 4.964, 13.997], [7.136, 8.543, 13.405], [4.698, 3.236, 18.828], [8.737, 5.992, 16.983], [1.144, 7.959, 15.21], [8.84, 7.995, 15.285]]}, "structure_after_r2SCAN": {"cell_angstrom": [10.5, 10.5, 29.0], "elements": "Si O O Si O O Si O O O O O O O O O O O Si Si O Si O O O O Si Si O O Si O O Si Si O Si O Si Si O O O O Si Si O O O O O O O Si Si O O O Si Si Si O O Si O O O Si O O O Si O O O O Hf O O O O Hf O O O O Hf O O O O O O Hf O Hf O O Hf O O O O Hf Hf Hf Hf Hf O Hf Hf Hf Hf O Hf Hf Hf O Hf O O O O Hf O Hf O O O O O O O O O O Hf O O Hf O Hf O O Ca O O Ca Ca O Sr Ca O Ca Sr Ca O O O O", "tags": "0010011010001101100100001001101110110010011110000110110111001001011101011112112111121122221212222122122211212111212211221112211122121222112221121111111111111111", "positions_angstrom": [[9.808, 4.388, 6.169], [6.827, 3.411, 7.963], [9.796, 6.27, 12.233], [0.954, 9.727, 6.616], [6.502, 7.398, 5.62], [5.041, 6.952, 9.95], [2.945, 4.46, 9.264], [2.878, 5.903, 8.525], [8.647, 7.39, 9.955], [0.759, 0.532, 5.631], [5.803, 4.938, 6.172], [9.678, 7.114, 7.624], [4.802, 5.57, 12.106], [4.255, 0.99, 11.689], [9.866, 4.404, 7.784], [2.96, 8.289, 9.385], [9.484, 1.469, 12.054], [4.779, 7.23, 7.457], [6.358, 0.833, 6.604], [8.624, 0.198, 11.346], [8.28, 4.0, 5.775], [10.03, 7.358, 6.061], [0.396, 3.266, 5.676], [7.738, 0.859, 7.503], [6.356, 4.742, 10.195], [0.888, 8.255, 5.935], [6.811, 3.658, 6.366], [9.989, 6.839, 10.72], [2.342, 9.757, 11.411], [4.859, 0.7, 7.32], [0.122, 4.183, 9.145], [2.694, 7.114, 11.81], [5.968, 2.716, 12.698], [3.263, 0.778, 7.755], [5.853, 3.534, 9.248], [2.816, 4.626, 10.872], [3.914, 7.117, 8.801], [10.159, 9.804, 7.638], [5.767, 1.64, 11.565], [6.037, 6.415, 6.816], [4.265, 3.652, 8.782], [8.348, 4.271, 13.362], [5.949, 2.143, 10.037], [1.618, 3.688, 8.827], [3.19, 5.586, 12.148], [0.844, 1.93, 6.481], [7.196, 6.24, 7.974], [6.655, 10.052, 5.623], [10.175, 5.834, 5.494], [1.609, 1.741, 11.376], [0.103, 5.573, 9.936], [2.39, 1.992, 7.044], [0.57, 8.032, 10.634], [2.845, 0.726, 10.94], [7.415, 8.677, 6.018], [9.039, 9.484, 12.285], [10.0, 3.028, 10.095], [3.103, 0.878, 9.358], [9.21, 0.554, 8.15], [8.287, 7.394, 8.392], [0.143, 2.442, 11.444], [6.299, 2.237, 5.76], [8.869, 8.301, 5.373], [2.157, 8.264, 10.806], [10.222, 1.77, 7.681], [6.926, 6.817, 11.958], [7.024, 0.515, 11.66], [5.906, 6.087, 11.014], [7.6, 8.695, 7.66], [8.99, 0.295, 9.755], [2.43, 9.941, 7.284], [9.771, 4.886, 13.104], [9.801, 10.468, 19.917], [2.544, 9.646, 17.323], [6.214, 10.203, 19.776], [6.384, 9.037, 23.497], [4.834, 5.914, 18.918], [2.973, 2.875, 16.135], [2.885, 9.04, 23.499], [8.717, 1.721, 15.805], [8.269, 7.736, 18.732], [0.964, 10.016, 18.815], [6.749, 9.397, 17.258], [4.63, 6.634, 21.495], [6.441, 6.091, 17.658], [4.352, 7.851, 18.544], [4.628, 2.636, 23.071], [9.882, 6.598, 23.456], [1.132, 9.359, 21.686], [2.882, 3.785, 23.508], [6.141, 2.823, 15.766], [6.379, 1.344, 23.442], [6.172, 7.27, 15.02], [2.882, 10.474, 21.966], [1.124, 1.388, 21.486], [6.384, 10.475, 21.969], [4.628, 1.384, 21.485], [8.658, 3.538, 18.404], [9.883, 10.478, 21.972], [9.884, 9.042, 23.504], [9.976, 5.432, 19.809], [4.633, 9.357, 21.68], [8.132, 1.388, 21.49], [4.634, 7.89, 23.076], [9.447, 1.834, 17.551], [8.212, 5.574, 18.744], [1.129, 2.636, 23.076], [1.169, 6.265, 19.28], [6.377, 3.785, 23.499], [10.416, 6.671, 15.763], [8.113, 9.659, 18.97], [7.358, 7.559, 16.504], [8.135, 7.891, 23.076], [6.494, 5.09, 19.883], [6.38, 5.225, 21.975], [2.881, 5.226, 21.981], [4.518, 9.819, 18.67], [6.863, 0.079, 14.578], [1.133, 7.892, 23.081], [9.88, 1.346, 23.446], [9.806, 10.161, 17.537], [1.177, 6.151, 17.28], [4.641, 0.729, 17.101], [9.882, 5.228, 21.982], [8.135, 6.636, 21.494], [2.455, 0.951, 16.424], [1.141, 1.572, 17.885], [1.076, 8.156, 19.142], [8.133, 4.11, 21.689], [8.136, 9.359, 21.683], [2.894, 5.283, 19.758], [2.882, 6.597, 23.452], [0.279, 3.685, 12.489], [2.878, 1.343, 23.437], [1.131, 4.112, 21.694], [6.385, 6.595, 23.446], [6.661, 0.832, 16.299], [2.937, 0.066, 19.734], [4.627, 4.108, 21.684], [8.13, 2.639, 23.076], [9.879, 3.787, 23.508], [4.652, 3.559, 16.833], [7.686, 1.128, 18.182], [1.128, 6.639, 21.498], [10.427, 9.659, 14.375], [4.061, 5.43, 17.076], [0.069, 5.134, 14.504], [7.822, 2.088, 13.734], [6.923, 2.653, 19.717], [2.833, 5.042, 13.583], [2.725, 2.636, 19.778], [2.991, 7.449, 16.419], [1.402, 0.938, 14.844], [1.704, 3.382, 14.328], [6.179, 5.02, 13.962], [7.207, 8.567, 13.37], [4.849, 3.294, 18.717], [8.81, 6.002, 16.854], [1.213, 8.006, 15.151], [8.921, 8.033, 15.209]]}, "run_times": ["melt and quench of 2 cells with the learned potential PET-MAD, 64 runs (160 atoms): 1,913 to 5,039 s each on 4 vCPUs (AMD EPYC, Intel Xeon).", "r²SCAN relaxation, 128 runs (160 atoms): 140 to 830 s each on 16 vCPUs (AMD EPYC, Intel Xeon).", "HSE06 single point, 4 runs (160 atoms): 437 to 638 s each on 16 vCPUs (AMD EPYC)."]}